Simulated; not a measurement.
{"series": "Nb adatoms at steps of Mg", "what_changes": "the step", "about": "These values are gathered from the members' own records, and the series may have further members that aren't given here. A pair of members is compared in the methods that have both. The methods disagree on it if two put it in opposite orders, each by more than any stated margin, and it's otherwise too close to tell if one is within that margin. Signs are counted likewise. A percentage is null where the mean size is within the margin. Agreement between methods doesn't show that they're right.", "quantities": [{"quantity": "barrier for hopping along the step's foot, in eV", "methods_and_checks": ["Plane-wave PAW in the DFT code. Sites and paths were searched on a learned potential that was corrected to each member's first method, and were converged in every semilocal one, while any hybrid's values are single points. The steps lie only four to six rows apart, and wider terraces weren't tried. That, the slab's thinness and its k-mesh can each move a small value by a large part of itself. A barrier for hopping is the highest saddle on the lowest route that was found from the adatom's lowest site to a copy of it, less that site's energy. Against 5 measured barriers along steps, r²SCAN+rVV10's median error is 35% (0.27 eV), and against 10 measured Ehrlich–Schwoebel barriers it is 0.15 eV (120% of their mean size), with 0.68 eV the worst. PBEsol's are 39% and 136%, and RPBE's 30% and 98%. Always guessing the median measured value would err by 18% and 0.05 eV (44%), so both miss our marks. It was noticed afterwards that one measured descent probably counts from a trap at the step's brink. Counted so, r²SCAN+rVV10's median error falls to 0.10 eV (85%), which still misses. Real steps have kinks, at which descent can be easier."], "members": [{"member": "a B step (with a triangular microfacet) of Mg(0001)", "note": "Its own record lists a doubt, and the adatom is only metastable on the surface.", "r²SCAN+rVV10": 0.085, "PBEsol": 0.061, "RPBE": 0.119}, {"member": "an A step (with a square microfacet) of Mg(0001)", "note": "Its own record lists a doubt, and the adatom is only metastable on the surface.", "r²SCAN+rVV10": 0.365, "PBEsol": 0.354, "RPBE": 0.354}], "agreement": {"margin": 0.02, "all methods": {"on_each_member's_sign": {"agree": 2, "disagree": 0}, "on_each_pair's_order": {"agree": 1, "disagree": 0}}, "PBEsol against r²SCAN+rVV10": {"on_each_member's_sign": {"agree": 2, "disagree": 0}, "on_each_pair's_order": {"agree": 1, "disagree": 0}, "mean_difference": -0.0175, "mean_absolute_difference_as_percent_of_the_mean_size": 7.8, "mean_absolute_difference_in_changes_between_members_as_percent_of_their_mean_size": 4.6}, "RPBE against r²SCAN+rVV10": {"on_each_member's_sign": {"agree": 2, "disagree": 0}, "on_each_pair's_order": {"agree": 1, "disagree": 0}, "mean_difference": 0.0115, "mean_absolute_difference_as_percent_of_the_mean_size": 10.0, "mean_absolute_difference_in_changes_between_members_as_percent_of_their_mean_size": 16.1}}}, {"quantity": "Ehrlich–Schwoebel barrier, by a hop, in eV", "methods_and_checks": ["Plane-wave PAW in the DFT code. Sites and paths were searched on a learned potential that was corrected to each member's first method, and were converged in every semilocal one, while any hybrid's values are single points. The steps lie only four to six rows apart, and wider terraces weren't tried. That, the slab's thinness and its k-mesh can each move a small value by a large part of itself. An Ehrlich–Schwoebel barrier is the descent's saddle less that of the terrace's hop. Against 5 measured barriers along steps, r²SCAN+rVV10's median error is 35% (0.27 eV), and against 10 measured Ehrlich–Schwoebel barriers it is 0.15 eV (120% of their mean size), with 0.68 eV the worst. PBEsol's are 39% and 136%, and RPBE's 30% and 98%. Always guessing the median measured value would err by 18% and 0.05 eV (44%), so both miss our marks. It was noticed afterwards that one measured descent probably counts from a trap at the step's brink. Counted so, r²SCAN+rVV10's median error falls to 0.10 eV (85%), which still misses. Real steps have kinks, at which descent can be easier."], "members": [{"member": "a B step (with a triangular microfacet) of Mg(0001)", "note": "Its own record lists a doubt, and the adatom is only metastable on the surface.", "r²SCAN+rVV10": 0.649, "PBEsol": 0.708, "RPBE": 0.561}, {"member": "an A step (with a square microfacet) of Mg(0001)", "note": "Its own record lists a doubt, and the adatom is only metastable on the surface.", "r²SCAN+rVV10": 0.589, "PBEsol": 0.691, "RPBE": 0.534}], "agreement": {"margin": 0.02, "all methods": {"on_each_member's_sign": {"agree": 2, "disagree": 0}, "on_each_pair's_order": {"agree": 0, "disagree": 0, "too_close_to_tell": 1}}, "PBEsol against r²SCAN+rVV10": {"on_each_member's_sign": {"agree": 2, "disagree": 0}, "on_each_pair's_order": {"agree": 0, "disagree": 0, "too_close_to_tell": 1}, "mean_difference": 0.0805, "mean_absolute_difference_as_percent_of_the_mean_size": 13.0, "mean_absolute_difference_in_changes_between_members_as_percent_of_their_mean_size": 71.7}, "RPBE against r²SCAN+rVV10": {"on_each_member's_sign": {"agree": 2, "disagree": 0}, "on_each_pair's_order": {"agree": 1, "disagree": 0}, "mean_difference": -0.0715, "mean_absolute_difference_as_percent_of_the_mean_size": 11.6, "mean_absolute_difference_in_changes_between_members_as_percent_of_their_mean_size": 55.0}}}, {"quantity": "Ehrlich–Schwoebel barrier, by exchange, in eV", "methods_and_checks": ["Plane-wave PAW in the DFT code. Sites and paths were searched on a learned potential that was corrected to each member's first method, and were converged in every semilocal one, while any hybrid's values are single points. The steps lie only four to six rows apart, and wider terraces weren't tried. That, the slab's thinness and its k-mesh can each move a small value by a large part of itself. An Ehrlich–Schwoebel barrier is the descent's saddle less that of the terrace's hop. Against 5 measured barriers along steps, r²SCAN+rVV10's median error is 35% (0.27 eV), and against 10 measured Ehrlich–Schwoebel barriers it is 0.15 eV (120% of their mean size), with 0.68 eV the worst. PBEsol's are 39% and 136%, and RPBE's 30% and 98%. Always guessing the median measured value would err by 18% and 0.05 eV (44%), so both miss our marks. It was noticed afterwards that one measured descent probably counts from a trap at the step's brink. Counted so, r²SCAN+rVV10's median error falls to 0.10 eV (85%), which still misses. Real steps have kinks, at which descent can be easier."], "members": [{"member": "a B step (with a triangular microfacet) of Mg(0001)", "note": "Its own record lists a doubt, and the adatom is only metastable on the surface.", "r²SCAN+rVV10": -0.159, "PBEsol": -0.068, "RPBE": -0.18}, {"member": "an A step (with a square microfacet) of Mg(0001)", "note": "Its own record lists a doubt, and the adatom is only metastable on the surface.", "r²SCAN+rVV10": -0.136, "PBEsol": -0.152, "RPBE": -0.15}], "agreement": {"margin": 0.02, "all methods": {"on_each_member's_sign": {"agree": 2, "disagree": 0}, "on_each_pair's_order": {"agree": 0, "disagree": 1}}, "PBEsol against r²SCAN+rVV10": {"on_each_member's_sign": {"agree": 2, "disagree": 0}, "on_each_pair's_order": {"agree": 0, "disagree": 1}, "mean_difference": 0.0375, "mean_absolute_difference_as_percent_of_the_mean_size": 36.3, "mean_absolute_difference_in_changes_between_members_as_percent_of_their_mean_size": 465.2}, "RPBE against r²SCAN+rVV10": {"on_each_member's_sign": {"agree": 2, "disagree": 0}, "on_each_pair's_order": {"agree": 1, "disagree": 0}, "mean_difference": -0.0175, "mean_absolute_difference_as_percent_of_the_mean_size": 11.9, "mean_absolute_difference_in_changes_between_members_as_percent_of_their_mean_size": 30.4}}}, {"quantity": "energy at the step's foot, from the terrace, in eV", "methods_and_checks": ["Plane-wave PAW in the DFT code. Sites and paths were searched on a learned potential that was corrected to each member's first method, and were converged in every semilocal one, while any hybrid's values are single points. The steps lie only four to six rows apart, and wider terraces weren't tried. That, the slab's thinness and its k-mesh can each move a small value by a large part of itself. It is negative where the step's foot binds the adatom more strongly than the terrace does. It wasn't checked against measurements."], "members": [{"member": "a B step (with a triangular microfacet) of Mg(0001)", "note": "Its own record lists a doubt, and the adatom is only metastable on the surface.", "PBEsol": -1.068, "RPBE": -0.88}, {"member": "an A step (with a square microfacet) of Mg(0001)", "note": "Its own record lists a doubt, and the adatom is only metastable on the surface.", "r²SCAN+rVV10": -0.951, "PBEsol": -1.025, "RPBE": -0.882}], "agreement": {"margin": 0.02, "all methods": {"on_each_member's_sign": {"agree": 2, "disagree": 0}, "on_each_pair's_order": {"agree": 0, "disagree": 0, "too_close_to_tell": 1}}, "RPBE against PBEsol": {"on_each_member's_sign": {"agree": 2, "disagree": 0}, "on_each_pair's_order": {"agree": 0, "disagree": 0, "too_close_to_tell": 1}, "mean_difference": 0.165, "mean_absolute_difference_as_percent_of_the_mean_size": 15.8, "mean_absolute_difference_in_changes_between_members_as_percent_of_their_mean_size": 104.7}}}, {"quantity": "adsorption energy at the step's foot, in eV", "methods_and_checks": ["Plane-wave PAW in the DFT code. Sites and paths were searched on a learned potential that was corrected to each member's first method, and were converged in every semilocal one, while any hybrid's values are single points. The steps lie only four to six rows apart, and wider terraces weren't tried. That, the slab's thinness and its k-mesh can each move a small value by a large part of itself. An adsorption energy is from the clean slab and the free atom, and is negative where the atom binds. Against 26 measured adsorption energies of metal atoms, nearly all on metals, r²SCAN+rVV10's median error is 26% (0.53 eV; always guessing the measured median gives 15%), and it binds too strongly in 21. That misses our mark of 10%."], "members": [{"member": "a B step (with a triangular microfacet) of Mg(0001)", "note": "Its own record lists a doubt, and the adatom is only metastable on the surface.", "r²SCAN+rVV10": -3.511, "PBEsol": -3.983, "RPBE": -3.229}, {"member": "an A step (with a square microfacet) of Mg(0001)", "note": "Its own record lists a doubt, and the adatom is only metastable on the surface.", "r²SCAN+rVV10": -3.533, "PBEsol": -3.962, "RPBE": -3.245}], "agreement": {"margin": 0.02, "all methods": {"on_each_member's_sign": {"agree": 2, "disagree": 0}, "on_each_pair's_order": {"agree": 0, "disagree": 1}}, "PBEsol against r²SCAN+rVV10": {"on_each_member's_sign": {"agree": 2, "disagree": 0}, "on_each_pair's_order": {"agree": 0, "disagree": 1}, "mean_difference": -0.451, "mean_absolute_difference_as_percent_of_the_mean_size": 12.8, "mean_absolute_difference_in_changes_between_members_as_percent_of_their_mean_size": 195.5}, "RPBE against r²SCAN+rVV10": {"on_each_member's_sign": {"agree": 2, "disagree": 0}, "on_each_pair's_order": {"agree": 0, "disagree": 0, "too_close_to_tell": 1}, "mean_difference": 0.285, "mean_absolute_difference_as_percent_of_the_mean_size": 8.1, "mean_absolute_difference_in_changes_between_members_as_percent_of_their_mean_size": 27.3}}}]}